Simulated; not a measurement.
{"material": "amorphous SiO₂/largely crystalline HfO₂ with an oxide layer of 50% In and 50% Li, at 3.6×10¹⁴ cations/cm²", "family": "thinner and thicker dipole layers between amorphous silica and largely crystalline hafnia", "design": {"dopant": "Li", "codopant": "In", "share": 50, "cations": 4}, "added_cations_1e14_per_cm2": {"In": 1.81, "Li": 1.81}, "method": "Learned potentials made this structure. NEP89 quenched the two films, and PET-MAD relaxed them, and then, with every mass set to 25 u, melted the middle of the stack at 5000 K, held it at 3200 K for 4.5 ps, cooled it to 1400 K in 9 ps and then to 100 K, and relaxed it. r²SCAN at 500 eV (PAW, Γ point, dipole correction) then relaxed it for up to 12 steps, towards 0.12 eV/Å. Atoms tagged 0 stayed where the potentials put them, and those tagged 2 moved as one body. The undoped stacks' and crystalline oxides' values were calculated beforehand in the DFT code, with the same PAW files. A threshold shift is the vacuum step of a blank, which is the same stack with a layer of HfO₂, less this stack's. The blank's layer has as many cations as this one. What HSE06 adds to the blank is taken from a blank with eight. No cell was tested for whether bonds still join the silica to the hafnia.", "check_against_measurements": "At this dose the method failed its check. With La, Al and Y, mean shifts from the blank were 0.165 V off, where predicting no shift gives 0.166, though the three came out in the measured order. From the stack with no layer, which wasn't the check's zero, they were 0.05 V off. The measured values were interpolated or scaled from other doses, and the other elements and quantities are unchecked at this one. No measured shift was compared for In. No measured shift was compared for Li.", "limits": "There is no silicon channel, gate metal or fixed charge, and the layer was put at the interface by hand. The potentials have no explicit long-range electrostatics. PET-MAD's energies favour large dipoles more than r²SCAN's do, so it probably exaggerates differences between layers. The slab's free faces can set its gap. The melt's height is fixed by an assumed volume for each oxide, which the added thickness mostly repeats.", "note": "This is one small glass. Its step scatters from glass to glass by 0.6 to 1.2 V, depending on the layer, so only the mean of many is a prediction. A state's shares are as the DFT code divides it among the atoms, and another division would give other shares.", "zero_of_the_shifts": "The blank only adds HfO₂ to HfO₂, which should shift nothing, yet its vacuum step lies 0.21 ± 0.05 V from that of the stack with no layer, for an unknown cause. So the zero of these shifts is unsure by about that much, and those from the blank were mostly more negative than the measured ones.", "threshold_shift_of_all_cells_V": {"mean": -0.477, "standard_error": 0.083, "cells": 128, "mean_from_the_stack_with_no_layer": -0.264}, "r2SCAN": {"vacuum_step_hafnia_less_silica_eV": 0.118, "slab_gap_eV": 3.874, "highest_filled_state_shares": {"Si": 0.0, "O": 0.94, "Hf": 0.06, "In": 0.0, "Li": 0.0}, "lowest_empty_state_shares": {"Si": 0.03, "O": 0.53, "Hf": 0.24, "In": 0.18, "Li": 0.02}, "threshold_shift_V": -0.617, "largest_force_left_eV_per_angstrom": 0.08, "dopants": {"In": {"effective_coordination_number": 4.68, "oxygen_bond_angstrom": 2.115, "share_of_its_oxygens_on_Si": 0.4, "share_of_its_oxygens_on_Hf": 0.7}, "Li": {"effective_coordination_number": 3.66, "oxygen_bond_angstrom": 1.977, "share_of_its_oxygens_on_Si": 0.56, "share_of_its_oxygens_on_Hf": 0.56}}, "Si_O_Si_bridges": 44, "oxygens_on_one_Si": 8, "O_O_bonds": 0}, "structure_from_the_learned_potentials": {"cell_angstrom": [10.5, 10.5, 28.0], "elements": "Si O O Si Si Si Si O O Si Si O Si O O O O O O Si O O Si O O O O Si O Si O Si O O O O O O Si O O O Si O Si O Si Si O Si O Si Si O O Si O O O O O O O Si O Si O O O O O O O O O O Hf O O O O O O Hf Hf O Hf Hf Hf Hf O Hf O O Hf Hf Hf O O O O O O Hf Hf O O O O O O O Hf O O Hf O O O O O Hf O Hf O O O O O O O Hf O Hf O Hf Hf O O O Hf O Hf Hf In In Li Li O O O O", "tags": "11100111110010101000110110011010100010101011100001110010100110110111010111121121121111111211121121112122112111212211122121112212122112112111221111111111", "positions_angstrom": [[0.802, 0.49, 12.565], [4.754, 4.976, 10.257], [3.221, 8.204, 11.299], [3.596, 3.694, 6.408], [5.059, 10.08, 8.228], [9.057, 4.169, 11.846], [2.924, 6.226, 13.742], [0.56, 8.28, 10.894], [0.549, 1.763, 13.496], [1.816, 7.355, 11.337], [6.963, 6.134, 7.995], [6.933, 4.547, 8.286], [9.794, 9.302, 10.755], [4.485, 0.013, 5.017], [6.137, 4.117, 12.385], [4.47, 0.942, 7.532], [1.774, 0.992, 11.386], [0.477, 1.61, 7.675], [4.698, 9.013, 7.08], [1.615, 8.083, 6.867], [1.828, 7.358, 16.466], [10.188, 5.796, 9.138], [4.222, 6.594, 6.361], [9.884, 10.389, 11.987], [8.181, 3.776, 10.518], [10.227, 4.294, 7.017], [6.672, 10.283, 8.394], [4.306, 9.356, 10.96], [3.534, 2.264, 13.06], [5.058, 1.201, 6.014], [6.798, 9.478, 16.284], [3.952, 9.093, 5.616], [9.89, 10.25, 9.453], [4.401, 7.62, 5.08], [2.312, 8.982, 5.657], [0.42, 6.954, 6.794], [4.092, 5.621, 12.751], [8.428, 6.353, 7.293], [4.503, 3.532, 9.496], [5.656, 6.439, 7.103], [1.9, 6.018, 10.408], [4.059, 3.789, 7.955], [3.259, 1.62, 11.613], [3.488, 2.609, 10.369], [7.321, 3.292, 9.239], [4.502, 2.638, 5.564], [7.608, 0.792, 7.495], [0.862, 3.185, 7.492], [8.03, 2.126, 8.367], [6.939, 7.795, 10.693], [1.66, 6.776, 12.859], [0.791, 4.91, 9.951], [9.959, 5.845, 7.533], [2.048, 3.235, 6.392], [6.866, 7.176, 9.222], [10.395, 0.1, 7.928], [6.419, 6.606, 11.686], [1.39, 3.783, 8.918], [3.802, 5.15, 5.759], [4.073, 9.771, 9.433], [4.179, 0.247, 11.788], [8.996, 0.065, 7.066], [0.092, 4.219, 11.244], [5.364, 5.355, 11.726], [0.916, 9.347, 7.668], [9.775, 2.434, 14.226], [5.88, 2.68, 9.644], [5.861, 8.947, 11.024], [6.688, 1.162, 6.179], [3.52, 7.602, 14.4], [2.917, 7.122, 7.275], [6.468, 6.742, 14.698], [8.33, 8.802, 13.897], [10.495, 5.499, 17.996], [1.174, 8.284, 18.628], [6.816, 0.182, 22.983], [5.242, 8.127, 15.319], [10.285, 3.494, 15.306], [8.746, 5.959, 21.342], [3.81, 7.345, 19.639], [3.801, 2.294, 16.294], [10.01, 3.918, 20.601], [6.038, 1.624, 14.684], [10.208, 0.68, 16.881], [10.425, 7.421, 17.191], [8.792, 5.589, 12.579], [2.951, 0.883, 17.442], [5.89, 5.81, 18.229], [0.262, 2.322, 19.6], [5.344, 5.759, 21.852], [9.295, 7.526, 19.12], [5.649, 2.208, 19.899], [3.637, 9.607, 16.373], [3.656, 9.35, 21.81], [7.08, 9.944, 18.285], [10.402, 5.879, 20.048], [7.682, 7.537, 20.636], [3.766, 5.056, 18.067], [8.877, 3.004, 12.992], [8.42, 8.43, 10.91], [6.728, 4.76, 22.826], [1.485, 0.713, 16.031], [0.448, 7.46, 21.106], [5.576, 9.801, 21.792], [3.173, 8.135, 17.972], [6.649, 8.189, 18.996], [7.49, 2.625, 20.893], [6.382, 5.921, 20.143], [5.975, 3.704, 18.404], [6.16, 1.195, 17.895], [2.068, 2.422, 20.727], [1.119, 0.676, 18.58], [2.82, 0.494, 20.555], [6.142, 7.829, 21.962], [4.958, 4.363, 15.738], [8.286, 6.815, 14.067], [4.874, 7.279, 17.108], [6.461, 0.214, 20.175], [4.702, 4.046, 20.829], [5.586, 9.567, 13.942], [3.59, 6.49, 22.354], [2.992, 4.009, 19.722], [7.668, 5.6, 17.528], [7.209, 10.42, 14.603], [8.625, 9.216, 21.254], [9.969, 0.75, 20.698], [1.334, 9.731, 13.42], [8.981, 2.346, 22.932], [10.308, 9.189, 16.065], [1.917, 5.585, 20.32], [4.536, 1.236, 21.379], [9.15, 4.389, 16.781], [9.078, 1.078, 15.008], [8.258, 0.875, 21.813], [2.511, 5.09, 14.797], [10.309, 9.239, 19.998], [8.382, 4.002, 22.027], [1.81, 3.313, 18.077], [3.817, 1.988, 19.014], [9.653, 2.492, 17.858], [2.54, 7.618, 21.11], [1.535, 9.549, 20.858], [5.987, 2.748, 16.601], [2.97, 4.141, 16.508], [1.939, 9.088, 15.217], [5.015, 3.423, 13.876], [4.519, 0.599, 13.74], [9.96, 9.536, 14.166], [7.68, 3.384, 15.948], [9.059, 10.141, 18.284], [3.501, 9.966, 18.88], [9.431, 6.328, 15.627]]}, "structure_after_r2SCAN": {"cell_angstrom": [10.5, 10.5, 28.0], "elements": "Si O O Si Si Si Si O O Si Si O Si O O O O O O Si O O Si O O O O Si O Si O Si O O O O O O Si O O O Si O Si O Si Si O Si O Si Si O O Si O O O O O O O Si O Si O O O O O O O O O O Hf O O O O O O Hf Hf O Hf Hf Hf Hf O Hf O O Hf Hf Hf O O O O O O Hf Hf O O O O O O O Hf O O Hf O O O O O Hf O Hf O O O O O O O Hf O Hf O Hf Hf O O O Hf O Hf Hf In In Li Li O O O O", "tags": "11100111110010101000110110011010100010101011100001110010100110110111010111121121121111111211121121112122112111212211122121112212122112112111221111111111", "positions_angstrom": [[0.832, 0.398, 12.583], [4.76, 4.931, 10.263], [3.24, 8.167, 11.306], [3.596, 3.694, 6.408], [5.059, 10.08, 8.228], [9.073, 4.094, 11.85], [2.906, 6.108, 13.73], [0.587, 8.247, 10.875], [0.577, 1.671, 13.513], [1.836, 7.32, 11.34], [6.963, 6.134, 7.995], [6.933, 4.547, 8.286], [9.812, 9.26, 10.751], [4.485, 0.013, 5.017], [6.145, 4.063, 12.389], [4.47, 0.942, 7.532], [1.8, 0.906, 11.399], [0.477, 1.61, 7.675], [4.698, 9.013, 7.08], [1.615, 8.083, 6.867], [1.778, 7.148, 16.473], [10.185, 5.788, 9.137], [4.222, 6.594, 6.361], [9.905, 10.322, 11.996], [8.184, 3.744, 10.514], [10.227, 4.294, 7.017], [6.672, 10.283, 8.394], [4.331, 9.316, 10.969], [3.546, 2.228, 13.052], [5.058, 1.201, 6.014], [6.754, 9.346, 16.285], [3.952, 9.093, 5.616], [9.901, 10.226, 9.453], [4.401, 7.62, 5.08], [2.312, 8.982, 5.657], [0.42, 6.954, 6.794], [4.09, 5.574, 12.73], [8.428, 6.353, 7.293], [4.495, 3.5, 9.497], [5.656, 6.439, 7.103], [1.912, 5.997, 10.39], [4.059, 3.789, 7.955], [3.271, 1.572, 11.615], [3.487, 2.551, 10.354], [7.315, 3.287, 9.236], [4.502, 2.638, 5.564], [7.608, 0.792, 7.495], [0.862, 3.185, 7.492], [8.03, 2.126, 8.367], [6.956, 7.751, 10.703], [1.657, 6.703, 12.843], [0.789, 4.901, 9.953], [9.959, 5.845, 7.533], [2.048, 3.235, 6.392], [6.863, 7.169, 9.218], [10.395, 0.1, 7.928], [6.438, 6.546, 11.674], [1.39, 3.783, 8.918], [3.802, 5.15, 5.759], [4.097, 9.737, 9.439], [4.213, 0.212, 11.786], [8.996, 0.065, 7.066], [0.1, 4.186, 11.233], [5.368, 5.302, 11.738], [0.916, 9.347, 7.668], [9.768, 2.304, 14.217], [5.878, 2.655, 9.621], [5.884, 8.906, 11.037], [6.688, 1.162, 6.179], [3.484, 7.468, 14.429], [2.917, 7.122, 7.275], [6.43, 6.615, 14.692], [8.308, 8.676, 13.896], [10.453, 5.31, 18.003], [1.121, 8.103, 18.633], [6.758, -0.026, 22.994], [5.214, 7.994, 15.343], [10.241, 3.374, 15.306], [8.688, 5.75, 21.354], [3.743, 7.149, 19.638], [3.763, 2.135, 16.319], [9.952, 3.71, 20.612], [6.006, 1.487, 14.678], [10.176, 0.502, 16.9], [10.379, 7.235, 17.203], [8.786, 5.494, 12.597], [2.907, 0.718, 17.458], [5.828, 5.634, 18.242], [0.201, 2.112, 19.636], [5.285, 5.55, 21.863], [9.25, 7.317, 19.141], [5.586, 2.015, 19.927], [3.588, 9.434, 16.384], [3.598, 9.142, 21.822], [7.033, 9.749, 18.305], [10.346, 5.672, 20.065], [7.624, 7.328, 20.647], [3.714, 4.872, 18.072], [8.905, 2.895, 12.96], [8.445, 8.378, 10.901], [6.67, 4.552, 22.837], [1.445, 0.545, 16.043], [0.39, 7.251, 21.117], [5.518, 9.593, 21.803], [3.119, 7.947, 17.976], [6.609, 7.99, 18.988], [7.432, 2.417, 20.904], [6.317, 5.727, 20.15], [5.902, 3.52, 18.432], [6.096, 1.001, 17.917], [2.01, 2.214, 20.738], [1.07, 0.498, 18.582], [2.762, 0.285, 20.566], [6.083, 7.621, 21.974], [4.937, 4.212, 15.769], [8.253, 6.7, 14.087], [4.827, 7.113, 17.111], [6.403, 0.006, 20.186], [4.644, 3.837, 20.84], [5.543, 9.431, 13.938], [3.531, 6.282, 22.365], [2.937, 3.808, 19.721], [7.611, 5.391, 17.562], [7.16, 10.277, 14.594], [8.566, 9.008, 21.265], [9.91, 0.542, 20.709], [1.353, 9.629, 13.425], [8.922, 2.138, 22.943], [10.282, 9.008, 16.055], [1.858, 5.376, 20.331], [4.478, 1.028, 21.39], [9.1, 4.202, 16.806], [9.077, 0.933, 14.976], [8.2, 0.666, 21.824], [2.501, 4.934, 14.746], [10.254, 9.028, 20.028], [8.324, 3.793, 22.038], [1.777, 3.118, 18.055], [3.757, 1.788, 19.043], [9.603, 2.303, 17.878], [2.481, 7.409, 21.121], [1.476, 9.34, 20.87], [5.93, 2.568, 16.647], [2.923, 3.987, 16.493], [1.889, 8.912, 15.232], [5.072, 3.316, 13.894], [4.5, 0.503, 13.758], [9.92, 9.466, 14.169], [7.636, 3.17, 15.995], [9.011, 9.928, 18.278], [3.443, 9.772, 18.887], [9.345, 6.167, 15.656]]}, "run_times": ["melt and quench of 2 cells with the learned potential PET-MAD, 64 runs (152 atoms): 3,425 to 6,943 s each on 4 vCPUs (AMD EPYC, Intel Xeon).", "r²SCAN relaxation, 128 runs (152 atoms): 103 to 882 s each on 16 vCPUs (AMD EPYC, Intel Xeon).", "HSE06 single point, 4 runs (152 atoms): 341 to 690 s each on 16 vCPUs (AMD EPYC, Intel Xeon)."]}